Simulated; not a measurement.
{"formula": "Zn2AlCr3S8", "space_group": "R-3m", "property": "lattice thermal conductivity", "of": {"temperature_K": 300}, "method": {"name": "the phonons' Boltzmann equation with three-phonon, four-phonon and isotope scattering but none by spins, and wave-like tunnelling between branches, on forces from r²SCAN", "program": "The DFT code, phono3py 4.13 and FourPhonon 1.3, with our own scripts for the force constants", "known_error": "In our test of r²SCAN near 300 K on 44 crystals that are bonded in three dimensions, it lay typically 13% above single crystals' measured values and 50% above polycrystals', and one in ten was off by a factor of 2. None of those was a metal or a magnet, or held hydrogen."}, "notes": ["The conductivity is a mean over directions, for the perfect lattice as it is at 0 K, whether or not that survives to this temperature.", "The force constants were fitted to the forces in 46 randomly displaced supercells, with Born charges found by perturbation theory with PBEsol+U, on the crystal as relaxed in that, with a U of 2.8 eV on Cr.", "The forces are those of the antiferromagnetic state that was calculated, at 0 K. Heat that the spins carry is left out, and so is their scattering of phonons. That scattering would lower the lattice's part, above all where the spins are disordered. In our test at 300 K, MnF₂, MnO and MnTe, and NiO and Fe₂O₃ with a U, came out at 0.7 to 1.4 times their measured conductivities, but Cr₂O₃ at 3.4 times.", "The strongest bonds set the cubic forces' share, which says little of a loosely held atom.", "The carriers' medians are weighted by the heat that each mode carries, and that of the free path needn't be the product of the other two. These medians follow whichever modes still carry the heat, so more scattering can raise them.", "Branches are counted from the lowest at each wavevector.", "The phonons' mesh has 729 wavevectors, and a listed mode's share of the heat is that of all its equivalent wavevectors together. The modes nearest Γ also stand for the longer waves that the mesh misses, so their shares, and those of the lowest frequencies, depend on the mesh.", "Tunnelling between branches is in the conductivity, and is left out of the shares of the heat and of the medians.", "The crystal is taken as perfectly ordered, and any mixing of its elements on one kind of site, as in a solid solution, would usually lower the conductivity, and greatly if their masses differ widely.", "An element's sites are numbered in the order in which the structure lists them.", "The heat capacity and the diffusivity too are the vibrations' alone.", "Wavevectors q are in the reciprocal axes of the conventional cell.", "The remaining notes are on the crystal's structure and ground state.", "r²SCAN can choose the wrong magnetic order, or give one to a crystal that really has none."], "caution": "The crystal's structure or ground state is in some doubt; see the notes after the results.", "structure": {"cell": {"a": 7.076, "c": 17.315}, "sites": [["Zn", "6c", 0, 0, 0.3756], ["Al", "3a", 0, 0, 0], ["Cr", "9d", 0.5, 0, 0.5], ["S", "6c", 0, 0, 0.2407], ["S", "18h", 0.1538, 0.8462, 0.0863]], "relaxed_in": "r²SCAN", "starting_structure": "a guess, made by putting other elements into another crystal's structure, and relaxing or resizing it with learned potentials"}, "values": {"conductivity_W_per_m_K": 19, "conductivity_by_axis_W_per_m_K": {"a": 19, "b": 19, "c": 17}, "isotopically_pure_conductivity_W_per_m_K": 19, "conductivity_in_100_nm_grains_W_per_m_K": 7.4, "conductivity_by_axis_within_one_100_nm_grain_W_per_m_K": {"a": 7.6, "b": 7.6, "c": 7.0}, "frequency_below_which_heat_is_carried_in_100_nm_grains_cm-1": {"50%": 88, "90%": 194}, "percent_of_heat_by_the_lowest_three_branches_in_100_nm_grains": 67, "lattice_thermal_diffusivity_mm2_per_s": 9.1, "isochoric_heat_capacity_MJ_per_m3_K": 2.03, "heat_carriers": {"median_free_path_nm": 190, "median_speed_km_per_s": 3.4, "median_lifetime_ps": 48, "percent_of_heat_capacity_that_carries_half_the_heat": 0.54}, "frequency_below_which_heat_is_carried_cm-1": {"50%": 57, "90%": 152}, "percent_of_heat_by_frequency_cm-1": {"0 to 40": 24, "40 to 60": 29, "60 to 80": 17, "80 to 100": 11, "100 to 120": 5, "120 to 140": 1, "140 to 160": 3, "160 to 180": 3, "180 to 200": 1, "over 200": 4}, "percent_of_heat_by_branch": {"1": 25, "2": 37, "3": 24, "4": 1, "5": 1, "6": 0, "7 to 42": 12}, "modes_that_carry_the_most_heat": [{"branch": 2, "at": "q = (1/9, 0, 0)", "equivalent_wavevectors": 6, "frequency_cm-1": 22, "speed_km_per_s": 3.7, "lifetime_ps": 420, "percent_of_heat": 7.1}, {"branch": 3, "at": "q = (1/9, 0, 0)", "equivalent_wavevectors": 6, "frequency_cm-1": 40, "speed_km_per_s": 6.6, "lifetime_ps": 120, "percent_of_heat": 6.8}, {"branch": 1, "at": "q = (1/9, 0, 0)", "equivalent_wavevectors": 6, "frequency_cm-1": 20, "speed_km_per_s": 3.4, "lifetime_ps": 260, "percent_of_heat": 4.0}, {"branch": 2, "at": "q = (0, 1/9, 1/3)", "equivalent_wavevectors": 6, "frequency_cm-1": 34, "speed_km_per_s": 3.7, "lifetime_ps": 180, "percent_of_heat": 3.0}, {"branch": 2, "at": "q = (1/9, 0, 1/3)", "equivalent_wavevectors": 6, "frequency_cm-1": 34, "speed_km_per_s": 3.9, "lifetime_ps": 160, "percent_of_heat": 2.8}, {"branch": 1, "at": "q = (0, 1/9, 1/3)", "equivalent_wavevectors": 6, "frequency_cm-1": 34, "speed_km_per_s": 3.8, "lifetime_ps": 150, "percent_of_heat": 2.6}, {"branch": 3, "at": "q = (1/9, 0, 1/3)", "equivalent_wavevectors": 6, "frequency_cm-1": 58, "speed_km_per_s": 6.3, "lifetime_ps": 51, "percent_of_heat": 2.4}, {"branch": 3, "at": "q = (0, 0, 1/3)", "equivalent_wavevectors": 2, "frequency_cm-1": 43, "speed_km_per_s": 6.7, "lifetime_ps": 97, "percent_of_heat": 2.2}], "heat_capacity_weighted_anharmonic_linewidth_percent_of_frequency": 0.72, "cubic_forces_at_classical_thermal_displacements_percent_of_harmonic": 16, "four_phonon_percent_of_heat_carrying_phonons_scattering": 4, "tunnelling_percent_of_conductivity": 1}, "ground_state": {"method": "r²SCAN", "program": "dft", "energy_above_hull_meV_per_atom": 0, "magnetic_order": "antiferromagnetic"}, "notes_on_the_results": {"notes": ["The conductivity would be 4% higher without four-phonon scattering, and 1% lower in the relaxation-time approximation.", "Our own correction for the longest sound waves, which phono3py's mesh samples poorly, gives 15% of the conductivity.", "The grains' walls are taken to scatter every phonon. The conductivity in grains includes 0.24 W/(m K) of tunnelling, which was calculated again with the walls' scattering added to the modes' widths. The values by axis within one grain include tunnelling.", "By the fitted force constants, the lowest optical mode at Γ is 126 cm⁻¹, moving the atoms mostly perpendicular to c, with 51% of its kinetic energy on Zn, 24% on Cr and 24% on S (16% on S2); and the lowest mode of the waves that double the cell, at q = (0, 0, 3/2), is 76 cm⁻¹, moving the atoms mostly perpendicular to c, with 42% of its kinetic energy on S (29% on S2 and 13% on S1), 37% on Cr and 20% on Zn. A mode can be low because its atoms are heavy, so these shares needn't show which atom is held most loosely.", "A separate calculation of its harmonic spectrum, by frozen waves, found no imaginary mode at its own wavevectors.", "The remaining notes are on the crystal's structure and ground state.", "Without a U, the gap in r²SCAN of a compound with moments on an open d shell can be several times too narrow."]}, "run_times": {"this_property": ["Drawing of randomly displaced supercells: 2 s on 4 vCPUs (Intel Xeon).", "r²SCAN single point, 50 runs (spin-polarised): from 33 s (84 atoms, 6 k-points) to 1.9 min (140 atoms, 2×2×2 k-mesh) on 16 vCPUs (AMD EPYC), summing to 51 min.", "PBEsol+U single point (28 atoms, 25 k-points, spin-polarised): 14 s on 4 vCPUs (AMD EPYC).", "PBEsol+U single point (28 atoms, 108 k-points, spin-polarised): 11 s on 16 vCPUs (AMD EPYC).", "PBEsol+U relaxation (28 atoms, 25 k-points, spin-polarised, 5 steps): 11 s on 16 vCPUs (AMD EPYC).", "PBEsol+U single point with band energies, 2 runs (28 atoms, 108 k-points, spin-polarised): 17 s (bands at 19 k-points) and 22 s (bands at 27 k-points) on 16 vCPUs (AMD EPYC).", "PBEsol+U DFPT permittivity and Born charges with their ground state (28 atoms, 32 k-points, further k-points of its own for the field's response, spin-polarised): 96 s on 16 vCPUs (AMD EPYC).", "phono3py and FourPhonon, phonon Boltzmann transport with three-phonon scattering and randomly sampled four-phonon processes, after a fit of force constants to given forces (14 atoms, 729 three-phonon q-points): 4.8 min on 16 vCPUs (Intel Xeon).", "Together these used 16 vCPU-hours."]}}